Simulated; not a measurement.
{"formula": "ScPd3Ga", "space_group": "Cmcm", "property": "plasma frequency and Fermi velocity", "method": {"name": "r²SCAN", "program": "The DFT code and BoltzTraP2 26.3.1", "known_error": "In our tests on 28 metals, its plasma frequencies missed the measured ones by 13% in the median and were mostly too high, most of all in the magnets Fe and FeSn, at 1.7 and 2.6 times the measured."}, "notes": ["BoltzTraP2 interpolated the bands from 1620 irreducible k-points. The sums over the Fermi surface are at 300 K, without spin–orbit coupling. The plasma frequency is Drude's, unscreened. All electrons are taken to have one mean free path λ, which isn't calculated. Correlations that make electrons heavier are left out."], "values": {"plasma_frequency_eV": 4.83, "rms_fermi_velocity_1e5_m_per_s": 5.72, "resistivity_times_mean_free_path_1e-16_ohm_m2": 12.8, "lowest_plasma_frequency_eV": 3.68, "highest_plasma_frequency_eV": 5.49, "resistivity_times_mean_free_path_along_best_axis_1e-16_ohm_m2": 10.4, "resistivity_times_mean_free_path_along_worst_axis_1e-16_ohm_m2": 19.7}, "structure": {"cell": {"a": 4.555, "b": 15.199, "c": 4.531}, "sites": [["Sc", "4c", 0, 0.1486, 0.25], ["Pd", "4c", 0, 0.5556, 0.25], ["Pd", "4c", 0, 0.7482, 0.25], ["Pd", "4c", 0, 0.9422, 0.25], ["Ga", "4c", 0, 0.359, 0.25]], "relaxed_in": "r²SCAN", "starting_structure": "a calculated one from the Alexandria database"}, "ground_state": {"method": "r²SCAN", "program": "dft", "energy_above_hull_meV_per_atom": 53, "magnetic_order": "none"}, "notes_on_the_results": {"notes": ["The plasma frequency is 5.49 eV along c, 5.13 along a and 3.68 along b, with a root mean square of 4.83. On their own k-mesh, these sums have 0.43 states per eV and atom at the Fermi level.", "The resistivity times λ is 10.4 × 10⁻¹⁶ Ω m² along c, 11.3 along a and 19.7 along b, with a harmonic mean of 12.8."]}, "run_times": {"this_property": ["r²SCAN single point with band energies, 8 runs (10 atoms, 270 k-points): from 11 s (bands at 240 k-points) to 20 s (bands at 810 k-points) on 16 vCPUs (AMD EPYC), summing to 2.1 min.", "BoltzTraP2, band interpolation and Boltzmann transport, 4 runs (10 atoms): from 5 s (6 bands, 96 irreducible k-points) to 20 s (7 bands, 1,620 irreducible k-points) on 4 vCPUs (AMD EPYC), summing to 38 s.", "Together these used 36 vCPU-minutes."]}}